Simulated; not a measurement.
{"formula": "BaAg2SiTeSe3", "space_group": "Cm", "property": "relaxed structure and formation energy", "method": {"name": "r²SCAN+rVV10", "program": "dft"}, "notes": ["A learned potential took the relaxation's first steps, and DFT finished it. No distortion of lower symmetry was looked for, except any that an order of spins or orbitals brings, so the crystal may be unstable against one.", "The values with spin–orbit coupling rest on a further run, with no atom moved. All the others leave it out.", "The hull is built from a list of measured and predicted phases of these elements, in the same method. Most of those were relaxed by a learned potential and then loosely by DFT, which in a few left the potential's cell as it was.", "In our tests the cohesive energies of 22 transition metals missed by 0.4 eV per atom on average, and a compound carries its elements' errors in proportion.", "A label such as Se1 counts that element's sites, in the structure's order.", "Our list of phases has no other structure of this formula, so none was compared.", "r²SCAN+rVV10 puts Cu's and Ag's filled d levels too high, so such a compound's gap is typically 0.6 to 1.1 eV too narrow, and can close."], "caution": "Some of these results are doubtful; see the notes after them.", "values": {"formation_energy_eV_per_atom": -0.831, "energy_above_hull_meV_per_atom": 46, "cohesive_energy_eV_per_atom": 3.83, "band_gap_eV": 0.69, "gap_is_direct": false, "least_direct_gap_eV": 1.06, "density_g_per_cm3": 5.71, "volume_Å3_per_atom": 27.1, "magnetic_order": "none", "formation_energy_with_spin_orbit_eV_per_atom": -0.827, "band_gap_with_spin_orbit_eV": 0.69, "least_direct_gap_with_spin_orbit_eV": 1.06, "dimensions_of_bonding": 3, "is_polar": true, "nearest_neighbours_Å": {"Si–Se": 2.27, "Si–Te": 2.51, "Ag–Se": 2.67, "Ba–Se": 3.39}, "neighbours": {"Ag": "3 Se (1 at 2.67, 1 at 2.74 and 1 at 2.76 Å) and 1 Te at 2.79 Å [AgSe₃Te, with angles of 92 to 151°]", "Ba": "6 Se at 3.39 to 3.58 Å and 2 Te at 3.47 and 3.53 Å [BaSe₆Te₂ triangular dodecahedron]", "Si": "3 Se (2 at 2.27 and 1 at 2.28 Å) and 1 Te at 2.51 Å [SiSe₃Te tetrahedron, angles 106 to 113°]", "Te": "1 Si at 2.51 Å, 2 Ag at 2.79 Å and 2 Ba at 3.47 and 3.53 Å", "Se1": "1 Si at 2.28 Å, 2 Ag at 2.67 Å and 2 Ba at 3.40 and 3.58 Å", "Se2": "1 Si at 2.27 Å, 2 Ag at 2.74 and 2.76 Å and 2 Ba at 3.39 and 3.43 Å"}, "lowest_mixture_of_other_formulas": [{"formula": "Ba2SiSe4", "space_group": "P2_1/m", "share_of_atoms": 0.438, "formation_energy_eV_per_atom": -1.718, "structure_is_from": "the Materials Project"}, {"formula": "Ag2Te", "space_group": "P2_1/c", "share_of_atoms": 0.375, "formation_energy_eV_per_atom": -0.081, "structure_is_from": "the Materials Project"}, {"formula": "SiSe2", "space_group": "P2_1/c", "share_of_atoms": 0.188, "formation_energy_eV_per_atom": -0.504, "structure_is_by_analogy": true}], "energy_above_that_mixture_meV_per_atom": 46}, "structure": {"cell": {"a": 8.389, "b": 9.984, "c": 6.594, "beta": 128.26}, "sites": [["Ag", "4b", 0, 0.2438, 0], ["Ba", "2a", 0.4868, 0, 0.4594], ["Si", "2a", 0.022, 0, 0.5097], ["Te", "2a", 0.6654, 0, 0.0955], ["Se", "2a", 0.0291, 0, 0.8608], ["Se", "4b", 0.1684, 0.1894, 0.503]], "relaxed_in": "r²SCAN+rVV10", "before_relaxation": {"source": "a calculated one from the Open Quantum Materials Database", "space_group": "Cm", "cell": {"a": 8.521, "b": 10.086, "c": 6.674, "beta": 128.84}, "sites": [["Ag", "4b", 0, 0.2436, 0], ["Ba", "2a", 0.4976, 0, 0.48], ["Si", "2a", 0.0274, 0, 0.5201], ["Te", "2a", 0.6664, 0, 0.1116], ["Se", "2a", 0.0448, 0, 0.8782], ["Se", "4b", 0.1701, 0.1888, 0.5055]]}}, "notes_on_the_results": {"notes": ["With a gap as narrow as this crystal's, r²SCAN+rVV10 can put the wrong valley lowest, as it does in Ge.", "Through its 1 Te and 3 Se, Ag shares edges with 4 Ba, and corners with 4 Ag (Ag–Se/Te–Ag 132 to 141°) and 4 Si. Through its 2 Te and 6 Se, Ba shares edges with 8 Ag and 2 Si, and corners with 8 Ba and 4 Si. Through its 1 Te and 3 Se, Si shares edges with 2 Ba, and corners with 8 Ag and 4 Ba.", "The formation energy is relative to fcc Ag, bcc Ba, diamond Si, trigonal Te and trigonal Se.", "The SiSe₂ in the mixture lies 15 meV per atom below a measured form, which is in space group Ibam (COD 2107125).", "No moments survive from a start with parallel spins.", "The band gap is indirect, from the zone-boundary point k = (1, 0, −0.5) to Γ. The least direct gap lies at the zone-boundary point k = (1, 0, −0.5). Here k is in the reciprocal axes of the conventional cell."], "on_the_method": {"known_error": "On compounds with a large volume per atom in our tests, it missed measured formation enthalpies by 0.06 eV per atom and volumes by 1.7% on average. Its competing phases and elements may have used any of our builds. Put on one zero, their energies agreed within 0.13 meV per atom in nine of ten, but about one magnetic run in fifty ended in another state."}}, "run_times": {"relaxation_and_ground_state": ["The learned potential PET-MAD, first guess at the structure, which DFT may not use (8 atoms): 10 s on 4 vCPUs (AMD EPYC).", "r²SCAN+rVV10 single point, 4 runs (8 atoms): from 12 s (60 k-points) to 26 s (192 k-points) on 4 vCPUs (AMD EPYC), summing to 78 s.", "r²SCAN+rVV10 relaxation (8 atoms, 90 k-points, 7 steps): 19 s on 16 vCPUs (AMD EPYC).", "r²SCAN+rVV10 single point with band energies (8 atoms, 5×5×5 k-mesh, bands at 150 k-points): 26 s on 16 vCPUs (AMD EPYC).", "r²SCAN+rVV10 single point with band energies (8 atoms, 5×5×5 k-mesh, bands at 10 k-points): 16 s on 4 vCPUs (AMD EPYC).", "r²SCAN+rVV10+SOC single point with band energies (8 atoms, 60 k-points, bands at 11 k-points): 15 s on 16 vCPUs (AMD EPYC).", "Together these used 23 vCPU-minutes."]}}